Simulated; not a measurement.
{"formula": "K3MoO4F", "space_group": "Pnma", "property": "electric field gradients and quadrupole couplings", "method": {"name": "r²SCAN", "program": "dft", "known_error": "In our tests on 74 crystals, 83 quadrupole couplings of various elements lay typically 10% from the measured ones, and within 25% four times in five, though small ones can be far off."}, "notes": ["The gradients are for atoms at rest. Vzz is the tensor's principal value of largest size. A coupling is the size of eQVzz/h, for the isotope's tabulated quadrupole moment Q (Stone, IAEA, INDC(NDS)-0833, 2021). A site's number counts its element's sites in the structure's order.", "The remaining notes are on the crystal's structure and ground state.", "In a wide-gap oxide of Ti, V, Nb, Ta, Mo or W, the gap in r²SCAN is typically 0 to 15% below the measured edge of absorption, by our tests."], "structure": {"cell": {"a": 6.08, "b": 8.205, "c": 14.184}, "sites": [["K", "4c", 0.2351, 0.25, 0.1], ["K", "8d", 0.2361, 0.5252, 0.8249], ["Mo", "4c", 0.1994, 0.25, 0.5837], ["O", "4c", 0.2957, 0.25, 0.4659], ["O", "4c", 0.4077, 0.25, 0.9173], ["O", "8d", 0.2071, 0.5733, 0.1431], ["F", "4c", 0.0032, 0.25, 0.2583]], "relaxed_in": "r²SCAN", "starting_structure": "a guess, made by putting other elements into another crystal's structure, and relaxing or resizing it with learned potentials"}, "values": {"sites": {"K1": {"Vzz_1e21_V_per_m2": -1.84, "asymmetry": 0.41, "Vzz_axis": "at 31° to its shortest bond (to F)", "isotope": "39K", "quadrupole_coupling_size_MHz": 2.68, "highest_NQR_line_MHz": 1.38}, "K2": {"Vzz_1e21_V_per_m2": -1.75, "asymmetry": 0.6, "Vzz_axis": "at 34° to its shortest bond (to F)", "isotope": "39K", "quadrupole_coupling_size_MHz": 2.55, "highest_NQR_line_MHz": 1.35}, "Mo": {"Vzz_1e21_V_per_m2": 1.4, "asymmetry": 0.1, "isotope": "95Mo", "quadrupole_coupling_size_MHz": 0.744, "highest_NQR_line_MHz": 0.223}, "O1": {"Vzz_1e21_V_per_m2": 1.18, "asymmetry": 0.33, "isotope": "17O", "quadrupole_coupling_size_MHz": 0.729, "highest_NQR_line_MHz": 0.214}, "O2": {"Vzz_1e21_V_per_m2": 1.45, "asymmetry": 0.09, "isotope": "17O", "quadrupole_coupling_size_MHz": 0.9, "highest_NQR_line_MHz": 0.269}, "O3": {"Vzz_1e21_V_per_m2": 1.15, "asymmetry": 0.41, "isotope": "17O", "quadrupole_coupling_size_MHz": 0.712, "highest_NQR_line_MHz": 0.207}, "F": {"Vzz_1e21_V_per_m2": -1.48, "asymmetry": 0.0}}}, "ground_state": {"method": "r²SCAN", "program": "dft", "energy_above_hull_meV_per_atom": 0, "magnetic_order": "none"}, "run_times": {"this_property": ["r²SCAN single point with electric field gradients (36 atoms, 60 k-points): 14 s on 16 vCPUs (Intel Xeon)."]}}